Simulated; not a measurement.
{"material": "Hf0.5Zr0.5O2 with Mg on 6.25% of the cation sites and compensating vacancies on 3.12% of the O sites, as a (001) film at 0% biaxial strain", "wanted": "its permittivity, stiffness and piezoelectric constants", "series": ["Hf0.5Zr0.5O2 with n Mg on cation sites and n anion vacancies, in a cell of 32 formula units, as a (001) film at 0% strain: the number n changes", "Hf0.5Zr0.5O2 with 2 X on cation sites and 2 anion vacancies, in a cell of 32 formula units, as a (001) film at 0% strain: the element X changes", "Fluorite oxides with 2 Mg on cation sites and 2 anion vacancies, in a cell of 32 formula units, as a (001) film at 0% strain: the host changes", "Hf0.5Zr0.5O2 with 2 Mg on cation sites and 2 anion vacancies, in a cell of 32 formula units, as a (001) film: the strain changes"], "method": "Plane-wave PAW DFT in our DFT code, at 0 K, in a neutral periodic cell of 32 formula units, Hf15Zr15Mg2O62, with a smooth cutoff centred at 570 eV (510 in HSE06). Structures were searched with the learned potential PET-MAD, and relaxed on the forces of r²SCAN+rVV10. The cations are in one fixed quasi-random arrangement. Vacancies and guest anions are on the lowest sites that a search of each stress-free phase found. The search for the tetragonal phase leans against forms in which Hf and Zr lose their eighth bond, so such a form can lie lower. The film is a bulk cell with no surfaces, whose plane is held at this strain from the same composition's stress-free polar phase (positive is tensile). It can stretch and shear out of that plane. The other phases are clamped to that plane, each in the lowest of the orientations that fit it best. One that wasn't found may last in an orientation that fits less well. Values in r²SCAN, PBEsol and LDA are each relaxed again in that functional, on its own lattice. Gaps are between the last filled and the first empty level on four k-points that include Γ, after a search for lower electronic states, and HSE06's are on the r²SCAN+rVV10 structures. Optical permittivities and Born charges are by perturbation theory, on k-points that our DFT code refines. The ions' harmonic response, the stiffness and the Berry phases are by finite differences on the k-point (¼, ¼, ¼).", "definitions": "Permittivities are relative and at fixed strain, stiffnesses are at fixed field, and piezoelectric constants are the proper ones. All are those of one domain, with no part from moving walls, hopping defects or a change of phase. Axes 1, 2 and 3 are x, y and z, which lie along or near each cell's a, b and c. In the polar phase a is the long axis, and c points along the polarisation as counted from the fluorite structure. The tetragonal phase has a cell like the fluorite's, and its fourfold axis is that of its largest shift, which is usually a. d33f is along the normal of the film, with the plane across it clamped. A mean is a third of the trace. Stiffnesses are the slopes of the stress in the strained state, and C13 is that of σ3. The effective polar frequency is that at which one vibration with all the Born charges' strength would give the ions' part of the permittivity. The shifts are means along axis 3, for a field or a strain along it, and linearity is tested only there. Coordinations are Hoppe's effective ones.", "known_errors": ["Mean errors of r²SCAN+rVV10 against measurements at room temperature, with marks that were set beforehand: monoclinic and polar fluorites' static permittivity, 17% on 4 values (mark 25%); bulk yttria-stabilised zirconia's static permittivity, 21% on 4 values (mark 20%) and 44% on 1 change with doping, which misses; doped tetragonal and cubic films' static permittivity, 41% on 6 values (mark 25%), which misses; yttria-stabilised zirconia's optical permittivity, 9% on 1 value (mark 10%).", "For HfO2 and its alloys alone, the sizes were off by these amounts: static permittivity −31 to +145% (8 values).", "For ZrO2 and its alloys alone, the sizes were off by these amounts: static permittivity −11 to +27% (6 values); optical permittivity +9% (1 value).", "Laboratories differ by up to about half on these permittivities. Stiffnesses, piezoelectric constants, strained films and uncompensated vacancies weren't checked against measurements.", "Against denser k-meshes, in one or two doped cells, the semilocal permittivities, stiffnesses and e33 moved by 0.2% at most, and the shears' e by under 2%, but the one k-point splits tetragonal HfO2's two equal principal values by up to 6%.", "In 16 polar cells VASP, along our DFT code's patterns of shifts, differed on average by 2.9% in the ions' part of ε33, 3.7% in e33 and 0.6% in C33.", "In 3 doped hafnias, the standard deviation between two or three quasi-random arrangements was 0 to 2% in the monoclinic phase's mean static permittivity, 1 to 5% in the polar one's, 18 to 39% in the tetragonal one's and 7 to 43% in e33.", "In 5 doped zirconias, the standard deviation between two or three quasi-random arrangements was 0 to 1% in the monoclinic phase's mean static permittivity, 1 to 10% in the polar one's, 2 to 7% in the tetragonal one's and 3 to 32% in e33."], "doubts": ["Some of these results are doubtful; see the notes after them."], "phases": {"polar orthorhombic (Pca2₁)": {"mean_static_permittivity": {"r²SCAN+rVV10": 23.3, "r²SCAN": 23.7, "PBEsol": 24.5, "LDA": 23.8}, "static_permittivity_normal_to_the_film": {"r²SCAN+rVV10": 26.3, "r²SCAN": 26.4, "PBEsol": 26.9, "LDA": 26.9}, "static_permittivity_11_22_33": {"r²SCAN+rVV10": [19.7, 23.9, 26.3], "r²SCAN": [20.1, 24.6, 26.4], "PBEsol": [20.9, 25.5, 26.9], "LDA": [20.2, 24.4, 26.9]}, "mean_optical_permittivity": {"r²SCAN+rVV10": 4.75, "r²SCAN": 4.73, "PBEsol": 5.16, "LDA": 5.17}, "e33_C_per_m2": {"r²SCAN+rVV10": -0.73, "r²SCAN": -0.67, "PBEsol": -0.73, "LDA": -0.76}, "e31_C_per_m2": {"r²SCAN+rVV10": -0.52, "r²SCAN": -0.88, "PBEsol": -0.56, "LDA": 0.1}, "e32_C_per_m2": {"r²SCAN+rVV10": -1.13, "r²SCAN": -1.13, "PBEsol": -1.09, "LDA": -1.0}, "e15_C_per_m2": {"r²SCAN+rVV10": 0.06, "r²SCAN": -0.02, "PBEsol": 0.03, "LDA": 0.19}, "e24_C_per_m2": {"r²SCAN+rVV10": 0.76, "r²SCAN": 0.71, "PBEsol": 0.77, "LDA": 0.91}, "d33f_pm_per_V": {"r²SCAN+rVV10": -1.84, "r²SCAN": -1.69, "PBEsol": -1.93, "LDA": -1.87}, "C11_C22_C33_GPa": {"r²SCAN+rVV10": [349, 386, 394], "r²SCAN": [338, 382, 393], "PBEsol": [337, 368, 377], "LDA": [353, 390, 394]}, "C23_C13_C12_GPa": {"r²SCAN+rVV10": [132, 107, 141], "r²SCAN": [129, 101, 133], "PBEsol": [128, 107, 137], "LDA": [138, 118, 152]}, "C44_C55_C66_GPa": {"r²SCAN+rVV10": [74, 77, 103], "r²SCAN": [74, 73, 101], "PBEsol": [70, 73, 98], "LDA": [70, 78, 103]}, "gap_eV": {"r²SCAN+rVV10": 4.26, "r²SCAN": 4.3, "PBEsol": 3.78, "LDA": 3.8, "HSE06": 5.38}, "lattice_constants_A": {"r²SCAN+rVV10": [5.22, 5.045, 5.078], "r²SCAN": [5.236, 5.056, 5.091], "PBEsol": [5.214, 5.04, 5.071], "LDA": [5.167, 5.002, 5.03]}, "what_explains_them_in_r²SCAN+rVV10": {"angles_deg": [90.5, 90.3, 90.0], "volume_per_cation_site_A3": 33.43, "density_g_per_cm3": 7.895, "by_element": {"Mg": {"coordination": 5.1, "bond_A": 2.074, "bader_charge_e": 1.77, "mean_born_charge_e": 2.27, "shift_against_O_pm_per_MV_per_cm": 0.92, "shift_against_O_pm_per_percent_of_strain": -0.97}, "Hf": {"coordination": 6.6, "bond_A": 2.123, "bader_charge_e": 2.72, "mean_born_charge_e": 5.17, "shift_against_O_pm_per_MV_per_cm": 0.89, "shift_against_O_pm_per_percent_of_strain": -0.67}, "Zr": {"coordination": 6.6, "bond_A": 2.141, "bader_charge_e": 2.69, "mean_born_charge_e": 5.28, "shift_against_O_pm_per_MV_per_cm": 0.94, "shift_against_O_pm_per_percent_of_strain": -0.6}, "O": {"coordination": 3.4, "bond_A": 2.129, "bader_charge_e": -1.37, "mean_born_charge_e": -2.6}}, "mean_stress_in_the_plane_GPa": 0.1, "anions'_mean_polar_shift_A": 0.242, "vacancies'_and_guest_anions'_sites": [{"what": "anion vacancy", "bonded_sites": ["Hf", "Mg", "Zr"], "nearest_dopant_A": 2.2, "nearest_vacancy_A": 3.0}, {"what": "anion vacancy", "bonded_sites": ["Hf", "Mg", "Zr"], "nearest_dopant_A": 2.0, "nearest_vacancy_A": 3.0}], "effective_polar_frequency_per_cm": 298, "ions'_part_of_the_permittivity_33": {"linear": 21.6, "between fields of ±1 MV/cm": 21.7}, "with_the_ions_clamped": {"e33_C_per_m2": 0.54, "C33_GPa": 439}, "ions'_part_of_e33_C_per_m2": {"linear": -1.27, "between strains of ±0.5%": -1.27}}}, "tetragonal (P4₂/nmc)": {"orientation": "It has its fourfold axis in the film's plane.", "mean_static_permittivity": {"r²SCAN+rVV10": 33.5, "r²SCAN": 32.9, "PBEsol": 35.8, "LDA": 32.0}, "static_permittivity_normal_to_the_film": {"r²SCAN+rVV10": 40.3, "r²SCAN": 36.7, "PBEsol": 41.8, "LDA": 37.1}, "static_permittivity's_principal_values": {"r²SCAN+rVV10": [20.0, 38.7, 41.8], "r²SCAN": [20.4, 36.3, 42.0], "PBEsol": [21.5, 40.6, 45.5], "LDA": [21.3, 36.7, 38.0]}, "mean_optical_permittivity": {"r²SCAN+rVV10": 4.77, "r²SCAN": 4.74, "PBEsol": 5.18, "LDA": 5.19}, "gap_eV": {"r²SCAN+rVV10": 4.62, "r²SCAN": 4.59, "PBEsol": 4.11, "LDA": 4.1, "HSE06": 5.78}, "lattice_constants_A": {"r²SCAN+rVV10": [5.22, 5.045, 5.061], "r²SCAN": [5.236, 5.056, 5.077], "PBEsol": [5.214, 5.04, 5.055], "LDA": [5.167, 5.002, 5.011]}, "share_of_Hf_and_Zr_with_eight_bonds_of_those_that_vacancies_allow": {"r²SCAN+rVV10": 0.71, "r²SCAN": 0.53, "PBEsol": 0.71, "LDA": 0.71}, "what_explains_them_in_r²SCAN+rVV10": {"angles_deg": [91.2, 90.2, 90.0], "volume_per_cation_site_A3": 33.31, "density_g_per_cm3": 7.923, "by_element": {"Mg": {"coordination": 4.9, "bond_A": 2.048, "bader_charge_e": 1.77, "mean_born_charge_e": 2.23, "shift_against_O_pm_per_MV_per_cm": 3.16}, "Hf": {"coordination": 6.4, "bond_A": 2.124, "bader_charge_e": 2.72, "mean_born_charge_e": 5.17, "shift_against_O_pm_per_MV_per_cm": 1.58}, "Zr": {"coordination": 6.8, "bond_A": 2.158, "bader_charge_e": 2.69, "mean_born_charge_e": 5.3, "shift_against_O_pm_per_MV_per_cm": 1.61}, "O": {"coordination": 3.4, "bond_A": 2.137, "bader_charge_e": -1.37, "mean_born_charge_e": -2.61}}, "mean_stress_in_the_plane_GPa": 1.5, "anions'_mean_tetragonal_shift_along_a_b_c_A": [0.26, 0.0, 0.01], "vacancies'_and_guest_anions'_sites": [{"what": "anion vacancy", "bonded_sites": ["Hf", "Mg", "Zr", "Zr"], "nearest_dopant_A": 2.1, "nearest_vacancy_A": 5.7}, {"what": "anion vacancy", "bonded_sites": ["Hf", "Hf", "Mg", "Zr"], "nearest_dopant_A": 2.1, "nearest_vacancy_A": 5.7}], "effective_polar_frequency_per_cm": 238, "ions'_part_of_the_permittivity_33": {"linear": 35.5, "between fields of ±1 MV/cm": 39.7}}}, "monoclinic (P2₁/c)": {"orientation": "It has its long axis (when stress-free) along the film's normal and its twofold axis in the film's plane.", "mean_static_permittivity": {"r²SCAN+rVV10": 17.6, "r²SCAN": 18.0, "PBEsol": 18.5, "LDA": 17.5}, "static_permittivity_normal_to_the_film": {"r²SCAN+rVV10": 15.3, "r²SCAN": 15.7, "PBEsol": 16.0, "LDA": 15.1}, "static_permittivity's_principal_values": {"r²SCAN+rVV10": [15.2, 18.8, 18.9], "r²SCAN": [15.5, 19.1, 19.4], "PBEsol": [15.8, 19.8, 19.8], "LDA": [15.1, 18.7, 18.9]}, "mean_optical_permittivity": {"r²SCAN+rVV10": 4.6, "r²SCAN": 4.57, "PBEsol": 4.98, "LDA": 4.99}, "gap_eV": {"r²SCAN+rVV10": 4.14, "r²SCAN": 4.18, "PBEsol": 3.68, "LDA": 3.66, "HSE06": 5.27}, "lattice_constants_A": {"r²SCAN+rVV10": [5.22, 5.045, 5.28], "r²SCAN": [5.236, 5.056, 5.299], "PBEsol": [5.214, 5.04, 5.28], "LDA": [5.167, 5.002, 5.235]}, "what_explains_them_in_r²SCAN+rVV10": {"angles_deg": [98.7, 89.9, 90.0], "volume_per_cation_site_A3": 34.37, "density_g_per_cm3": 7.68, "by_element": {"Mg": {"coordination": 5.7, "bond_A": 2.105, "bader_charge_e": 1.77, "mean_born_charge_e": 2.25, "shift_against_O_pm_per_MV_per_cm": 0.55}, "Hf": {"coordination": 6.6, "bond_A": 2.119, "bader_charge_e": 2.71, "mean_born_charge_e": 5.1, "shift_against_O_pm_per_MV_per_cm": 0.43}, "Zr": {"coordination": 6.5, "bond_A": 2.132, "bader_charge_e": 2.67, "mean_born_charge_e": 5.17, "shift_against_O_pm_per_MV_per_cm": 0.43}, "O": {"coordination": 3.4, "bond_A": 2.126, "bader_charge_e": -1.36, "mean_born_charge_e": -2.56}}, "mean_stress_in_the_plane_GPa": -0.7, "vacancies'_and_guest_anions'_sites": [{"what": "anion vacancy", "bonded_sites": ["Hf", "Mg", "Zr"], "nearest_dopant_A": 2.0, "nearest_vacancy_A": 6.1}, {"what": "anion vacancy", "bonded_sites": ["Hf", "Mg", "Zr"], "nearest_dopant_A": 2.0, "nearest_vacancy_A": 6.1}], "effective_polar_frequency_per_cm": 350, "ions'_part_of_the_permittivity_33": {"linear": 10.9, "between fields of ±1 MV/cm": 10.9}}}}, "r²SCAN+rVV10_structure_of_the_polar_phase": {"cell_A": [[10.44, 0.0, 0.0], [0.0, 10.091, 0.0], [-0.055, -0.08, 10.155]], "fractional_positions": {"Mg": "0.9800 0.9593 0.0112; 0.7629 0.5089 0.7311", "Hf": "0.9832 0.9905 0.5073; 0.0153 0.7587 0.2519; 0.9817 0.4982 0.4998; 0.0247 0.2788 0.7397; 0.7322 0.7572 0.4956; 0.7366 0.2632 0.5112; 0.5152 0.7537 0.7481; 0.5154 0.7587 0.2492; 0.4928 0.4893 0.0008; 0.4849 0.4899 0.4998; 0.5240 0.2643 0.7528; 0.2622 0.9877 0.2539; 0.2309 0.7587 0.0016; 0.2329 0.7601 0.5031; 0.2522 0.2595 0.9854", "Zr": "0.0100 0.7575 0.7545; 0.9815 0.4875 0.9950; 0.0050 0.2607 0.2621; 0.7487 0.9838 0.7451; 0.7700 0.9915 0.2463; 0.7341 0.7546 0.9944; 0.7654 0.4943 0.2520; 0.7435 0.2563 0.0040; 0.4813 0.9913 0.0037; 0.4812 0.9911 0.5015; 0.5198 0.2571 0.2536; 0.2584 0.9897 0.7587; 0.2710 0.4995 0.7481; 0.2647 0.4924 0.2430; 0.2380 0.2561 0.4954", "O": "0.8623 0.8802 0.8728; 0.8781 0.8555 0.6242; 0.8668 0.8591 0.3769; 0.8783 0.8400 0.1284; 0.9310 0.5885 0.8248; 0.8173 0.5940 0.5545; 0.9352 0.5900 0.3181; 0.8139 0.5843 0.0652; 0.8952 0.3162 0.8854; 0.8850 0.3652 0.6265; 0.8650 0.3561 0.3798; 0.8856 0.3621 0.1318; 0.8320 0.1030 0.6005; 0.9308 0.0934 0.3389; 0.8555 0.1014 0.0850; 0.6035 0.8968 0.8719; 0.6282 0.8902 0.6207; 0.6136 0.8952 0.3725; 0.6337 0.8945 0.1215; 0.6841 0.6708 0.8134; 0.5644 0.6605 0.5652; 0.6829 0.6638 0.3159; 0.5665 0.6602 0.0706; 0.6225 0.3879 0.8823; 0.6314 0.3947 0.6272; 0.6183 0.3936 0.3791; 0.6362 0.3918 0.1291; 0.6865 0.1522 0.8319; 0.5766 0.1514 0.5839; 0.6848 0.1567 0.3325; 0.5780 0.1508 0.0814; 0.3614 0.8567 0.8770; 0.3787 0.8573 0.6278; 0.3652 0.8536 0.3762; 0.3813 0.8557 0.1265; 0.4381 0.5896 0.8219; 0.3192 0.5922 0.5686; 0.4339 0.5877 0.3150; 0.3163 0.5848 0.0648; 0.3741 0.3602 0.8698; 0.3866 0.3537 0.6226; 0.3651 0.3579 0.3704; 0.3909 0.3532 0.1194; 0.4173 0.1062 0.8352; 0.3169 0.0925 0.5781; 0.4273 0.0934 0.3268; 0.3049 0.0911 0.0765; 0.1107 0.8883 0.8814; 0.1290 0.8967 0.6294; 0.1158 0.8939 0.3808; 0.1318 0.8905 0.1313; 0.1846 0.6634 0.8198; 0.0683 0.6620 0.5733; 0.1852 0.6585 0.3240; 0.0733 0.6462 0.0795; 0.1310 0.4023 0.8685; 0.1360 0.3980 0.6196; 0.1133 0.3959 0.3707; 0.1324 0.3511 0.1157; 0.1489 0.1479 0.8428; 0.0732 0.1591 0.5770; 0.1753 0.1553 0.3184"}}, "notes_on_the_results": {"doubts": ["In every method the tetragonal cell has distorted with the cell's own period, and only 53 to 71% of the Hf and Zr that could have eight bonds keep them. That can halve its permittivity."]}, "run_times": ["one phase's search with PET-MAD, and its r²SCAN+rVV10 relaxations in our DFT code, 3 runs (94 atoms): 1,218 to 1,842 s each on 4 vCPUs (AMD EPYC).", "one phase's search with PET-MAD, and its r²SCAN+rVV10 relaxations in our DFT code, 3 runs (94 atoms): 1,594 to 2,554 s each on 8 vCPUs (AMD EPYC).", "one phase's r²SCAN+rVV10 relaxations in our DFT code as a clamped film, with starts and steps from PET-MAD, 3 runs (94 atoms): 267 to 529 s each on 8 vCPUs (AMD EPYC, Intel Xeon).", "r²SCAN+rVV10 relaxations and responses to fields and strains, for 3 phases, in our DFT code (94 atoms): 3,989 s on 16 vCPUs (Intel Xeon).", "the phases relaxed again in r²SCAN, in our DFT code, with steps from PET-MAD (94 atoms): 355 s on 8 vCPUs (Intel Xeon).", "r²SCAN relaxations and responses to fields and strains, for 3 phases, in our DFT code (94 atoms): 1,854 s on 16 vCPUs (AMD EPYC).", "the phases relaxed again in PBEsol, in our DFT code, with steps from PET-MAD (94 atoms): 157 s on 8 vCPUs (Intel Xeon).", "PBEsol relaxations and responses to fields and strains, for 3 phases, in our DFT code (94 atoms): 2,095 s on 16 vCPUs (Intel Xeon).", "the phases relaxed again in LDA, in our DFT code, with steps from PET-MAD (94 atoms): 309 s on 8 vCPUs (Intel Xeon).", "LDA relaxations and responses to fields and strains, for 3 phases, in our DFT code (94 atoms): 2,365 s on 16 vCPUs (AMD EPYC).", "HSE06 single points in our DFT code, with a search for lower electronic states (94 atoms): 28 s on one H100."]}